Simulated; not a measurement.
{"material": "amorphous Ge₂₂As₁₉Se₃₁Te₂₈", "family": "infrared chalcogenide glasses", "design": {"base": "Ge", "second": "Te", "second_percent": 28, "third": "Se", "third_percent": 31, "fourth": "As", "fourth_percent": 19}, "nominal_atomic_percent": {"As": 19.0, "Ge": 22.0, "Se": 31.0, "Te": 28.0}, "method": "One cell of this glass, which learned potentials quenched from the melt and DFT then relaxed. One cell's values scatter about the glass's. The melts were cooled under a load, which was chosen to bring six trial glasses near their measured densities. So fast a quench leaves more disorder than a real glass has, and the composition may really crystallise or unmix. VASP then calculated the cells in r²SCAN+rVV10 at one k-point, without spin. A learned potential proposes how the ions follow a strain or a field, and directions in which it slides are pinned. That can leave one cell's modulus a fifth too high. The moduli are Voigt's averages, an upper bound. Neighbours are counted within 0.4 Å of the sum of their covalent radii but not across four-membered rings, and their means are over the atoms. The mean bond length averages each kind of bond's median. The formation energy is from the elements' crystals and molecules, with no correction. The electrons' responses are plain r²SCAN's. The spectrum is of independent electrons on a finer mesh, with the empty bands raised by HSE06's shift. Tauc's line is fitted where α is 100,000 to 400,000 per cm. The index is at 1550 nm, from that spectrum alone. The index leaves out the defects' absorption, below the Tauc gap or under 0.25 eV in r²SCAN. A nearly gapless cell's index can be a fifth from the others'.", "check_against_measurements": {"summary": "Against measurements on chalcogenide films and glasses, this method's mean error, and its root-mean-square error in a change, were: density 3% low and 4% (32 cases, and 1 with no value); Young's modulus 14% low and 20% (32 cases); index 7% high and 11% (18 cases); dielectric constant κ 4% high and 24% (8 cases, and 2 with no value); Tauc gap 22% low and 29% (27 cases). Over amorphous materials of all sorts, they were 1% high and 2% for 50 bond lengths, and 1% high and 13% for 53 coordination numbers. Between like materials the Tauc gap did no better than predicting no change. There were too few cases to judge dielectric constant κ. No formation energy or thermal conductivity was compared.", "properties": {"density": {"bar": "met", "least_change_taken_as_resolved": "10%"}, "Young's modulus": {"bar": "missed, with an error in a change of 20%, against a bar of 13% and 44% for predicting no change", "least_change_taken_as_resolved": "22%"}, "refractive index": {"bar": "missed, with an error in a change of 11%, against a bar of 3.5% and 22% for predicting no change", "least_change_taken_as_resolved": "13%"}, "mean bond length": {"bar": "missed, with an error in a change of 2.7% among films, against a bar of 2% and 22% for predicting no change", "least_change_taken_as_resolved": "4%"}, "mean coordination number": {"bar": "missed, with an error in a change of 13% (15% among films), against a bar of 10% and 69% for predicting no change", "least_change_taken_as_resolved": "17%"}}, "failed": {"Tauc gap, between like materials": "an error in a change of 29%, against a bar of 9% and 24% for predicting no change"}}, "atoms_in_the_cell": {"As": 20, "Ge": 23, "Se": 32, "Te": 29}, "density_g_per_cm3": 4.793, "youngs_modulus_gpa": 20.104, "mean_coordination": 2.654, "mean_bond_length_angstrom": 2.509, "formation_energy_ev_per_atom": -0.035, "static_dielectric_constant": 13.858, "refractive_index": 3.275, "tauc_gap_ev": 0.854, "bulk_modulus_gpa": 14.72, "shear_modulus_gpa": 7.9, "electronic_dielectric_constant": 9.715, "hse06_gap_between_levels_at_gamma_ev": 1.092, "failures": [], "structure_from_the_learned_potential": {"cubic_cell_side_angstrom": 14.715, "positions_angstrom": {"As": [[9.517, 12.541, 5.216], [11.787, 1.014, 14.708], [12.674, 2.169, 8.827], [8.525, 5.089, 6.288], [9.421, 2.231, 2.919], [1.319, 3.786, 11.058], [13.379, 8.709, 1.594], [6.715, 3.394, 6.548], [5.942, 1.048, 13.023], [11.811, 2.084, 2.177], [0.814, 2.758, 4.797], [5.092, 5.035, 7.442], [9.34, 12.394, 8.716], [8.097, 1.707, 0.878], [1.056, 12.239, 11.895], [9.544, 10.675, 6.873], [8.552, 13.938, 1.085], [6.694, 10.756, 11.455], [6.054, 2.75, 10.054], [11.394, 10.192, 1.325]], "Ge": [[6.017, 4.896, 2.309], [1.789, 8.38, 10.73], [9.453, 4.681, 2.563], [3.946, 11.458, 8.91], [11.913, 9.021, 5.091], [14.485, 12.393, 1.645], [4.255, 12.66, 6.039], [3.011, 13.125, 2.858], [7.65, 12.691, 12.748], [9.369, 7.712, 0.752], [14.528, 5.683, 10.812], [8.609, 7.52, 11.464], [3.072, 0.192, 10.358], [12.429, 5.404, 4.819], [3.291, 7.089, 3.56], [13.282, 1.728, 5.245], [5.509, 11.197, 4.507], [12.496, 10.725, 10.383], [12.108, 8.285, 12.155], [12.523, 3.02, 12.125], [6.255, 9.21, 13.32], [3.484, 7.42, 0.106], [2.55, 4.177, 2.033]], "Se": [[10.311, 6.963, 13.101], [11.663, 12.732, 9.438], [11.478, 7.01, 6.281], [3.749, 4.685, 4.051], [3.665, 1.584, 12.203], [7.892, 2.578, 8.474], [0.706, 6.94, 9.028], [0.831, 12.812, 3.728], [12.425, 0.258, 3.599], [11.944, 10.743, 6.726], [5.484, 5.037, 9.786], [9.208, 14.145, 7.067], [2.293, 12.108, 7.3], [4.197, 11.061, 2.554], [11.918, 1.084, 10.858], [6.54, 12.965, 0.164], [7.733, 9.525, 0.43], [0.926, 2.48, 2.388], [8.089, 5.975, 4.105], [6.653, 14.335, 11.248], [7.403, 12.575, 3.995], [3.932, 14.515, 4.59], [3.905, 9.547, 13.753], [5.092, 7.506, 1.887], [12.307, 4.829, 10.547], [8.215, 5.368, 0.639], [12.157, 12.334, 2.109], [8.726, 9.762, 10.653], [10.906, 3.097, 13.837], [6.505, 7.028, 12.393], [12.052, 10.6, 12.72], [0.351, 2.508, 9.199]], "Te": [[9.969, 9.614, 3.461], [3.923, 1.103, 7.986], [5.983, 12.812, 7.998], [2.886, 3.623, 7.593], [3.433, 8.312, 6.172], [9.16, 5.757, 9.675], [10.017, 13.794, 13.608], [11.303, 3.321, 5.835], [0.282, 5.29, 5.183], [3.662, 12.432, 11.389], [7.795, 7.21, 7.722], [0.144, 2.975, 13.232], [0.502, 14.514, 10.644], [3.02, 14.105, 0.433], [14.34, 7.207, 12.957], [0.27, 14.391, 0.055], [1.385, 6.573, 1.616], [0.408, 10.68, 9.843], [3.396, 5.622, 12.983], [14.246, 9.092, 4.032], [4.128, 8.877, 9.095], [4.425, 3.641, 0.221], [5.985, 8.756, 5.321], [5.949, 1.892, 2.347], [11.702, 8.405, 9.574], [11.824, 5.774, 2.312], [0.496, 10.205, 0.452], [13.459, 0.141, 7.259], [7.279, 3.227, 12.324]]}}, "structure_relaxed_by_dft": {"cubic_cell_side_angstrom": 14.821, "positions_angstrom": {"As": [[9.54, 12.502, 5.173], [11.867, 1.17, 0.031], [13.185, 2.431, 8.948], [8.543, 5.094, 6.251], [9.378, 2.331, 2.877], [1.433, 3.92, 11.622], [13.564, 8.709, 1.736], [6.737, 3.393, 6.598], [6.06, 1.023, 13.047], [11.813, 2.185, 2.274], [0.627, 2.55, 4.954], [5.059, 5.041, 7.425], [9.457, 12.513, 8.706], [8.127, 1.837, 0.775], [1.253, 12.259, 12.027], [9.508, 10.705, 6.912], [8.654, 14.167, 0.961], [6.892, 10.898, 11.397], [5.967, 2.914, 10.137], [11.54, 10.171, 1.442]], "Ge": [[5.936, 4.768, 2.125], [1.978, 8.553, 10.97], [9.421, 4.801, 2.574], [4.07, 11.347, 8.944], [11.944, 8.915, 5.178], [14.43, 12.474, 1.77], [4.321, 12.696, 6.027], [2.905, 13.243, 2.908], [7.886, 12.837, 12.688], [9.646, 7.767, 0.569], [14.782, 5.806, 11.125], [8.724, 7.661, 11.389], [3.12, 0.185, 10.455], [12.401, 5.261, 5.017], [3.323, 6.874, 3.291], [13.168, 1.622, 5.349], [5.486, 11.263, 4.439], [12.613, 10.909, 10.485], [12.262, 8.389, 12.206], [12.578, 3.195, 12.246], [6.492, 9.408, 13.312], [3.084, 8.105, 0.19], [2.434, 3.993, 2.093]], "Se": [[10.425, 7.012, 13.03], [11.824, 12.838, 9.348], [11.492, 6.944, 6.422], [3.936, 4.582, 3.957], [3.789, 1.576, 12.299], [7.858, 2.7, 8.587], [1.045, 6.926, 9.36], [0.752, 12.88, 3.825], [12.3, 0.235, 3.628], [11.918, 10.657, 6.805], [5.421, 5.213, 9.768], [9.319, 14.187, 6.977], [2.431, 12.006, 7.32], [4.229, 11.302, 2.436], [12.078, 1.338, 10.817], [6.723, 13.074, 0.002], [8.093, 9.647, 0.236], [0.878, 2.258, 2.534], [7.942, 5.993, 4.104], [6.694, 14.447, 11.195], [7.462, 12.515, 3.902], [3.837, 14.599, 4.672], [4.256, 9.936, 13.768], [4.971, 7.602, 1.761], [12.572, 5.018, 10.65], [8.348, 5.586, 0.585], [12.149, 12.289, 2.401], [8.906, 9.892, 10.561], [10.912, 3.198, 13.934], [6.662, 7.206, 12.41], [12.1, 10.703, 12.808], [0.714, 2.565, 9.66]], "Te": [[10.034, 9.421, 3.479], [4.105, 0.878, 8.036], [6.117, 12.659, 7.984], [3.087, 3.303, 7.319], [3.179, 8.292, 5.476], [9.258, 5.848, 9.659], [10.184, 14.095, 13.626], [11.176, 3.199, 5.995], [0.093, 4.991, 5.677], [3.83, 12.573, 11.361], [7.78, 7.166, 7.702], [14.808, 3.035, 13.59], [0.594, 14.653, 11.036], [2.796, 14.107, 0.447], [14.464, 7.409, 13.18], [0.051, 14.512, 0.211], [1.155, 6.247, 1.947], [0.429, 10.825, 9.984], [3.325, 6.017, 13.246], [14.317, 9.089, 4.216], [4.149, 8.829, 9.251], [4.176, 3.855, 0.045], [5.855, 8.842, 5.32], [5.925, 1.871, 2.191], [11.996, 8.553, 9.602], [11.882, 5.778, 2.508], [0.434, 10.327, 0.57], [13.79, 0.29, 7.482], [7.279, 3.285, 12.372]]}}, "run_times": ["melt and quench on a learned NEP in LAMMPS, and an anneal on PET-MAD-S 1.6, 6 runs (96 to 104 atoms): 767 to 1,018 s each on 4 vCPUs (AMD EPYC).", "r²SCAN+rVV10 relaxation in VASP, 6 runs (96 to 104 atoms): 471 to 1,469 s each on 16 vCPUs (AMD EPYC, Intel Xeon).", "r²SCAN response to a field in VASP, 4 runs (96 to 104 atoms): 1,263 to 3,302 s each on 16 vCPUs (AMD EPYC, Intel Xeon).", "r²SCAN+rVV10 force constants in VASP, 4 runs (96 to 104 atoms): 574 to 820 s each on 16 vCPUs (AMD EPYC, Intel Xeon).", "r²SCAN+rVV10 elastic constants in VASP, 6 runs (96 to 104 atoms): 778 to 2,311 s each on 16 vCPUs (AMD EPYC, Intel Xeon).", "HSE06 levels in VASP, 4 runs (96 to 104 atoms): 225 to 316 s each on 16 vCPUs (AMD EPYC, Intel Xeon).", "r²SCAN optical spectrum in VASP, 4 runs (96 to 104 atoms): 353 to 830 s each on 16 vCPUs (AMD EPYC)."]}